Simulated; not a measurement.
{"formula": "Sc3Au2Sn", "space_group": "Cmmm", "property": "optical response and colour of a metal", "method": {"name": "r²SCAN", "program": "dft", "known_error": "In our tests on 21 metals, its reflectance near 633 nm missed the measured one by 4 percentage points in the median, but by 19 to 28 in copper, TiN and AuAl₂, and in an earlier test by 38 in VN."}, "notes": ["The spectrum is that of independent particles, without local fields or spin–orbit coupling. The free electrons' damping isn't calculated, but taken as 0.1 eV. The transitions between bands are smeared by 0.1 eV, and their lifetimes, which would smooth peaks and dips, are left out.", "A reflectance is a flat surface's at normal incidence, and the colour is that of its mirror reflection in daylight. They and ε are means over polarisations. The film is free-standing and has that mean ε, and the sunlight is AM1.5G. The sphere is far smaller than the wavelength, and a value for a range is a mean over photon energy. The dip is the lowest clear local minimum from 390 to 750 nm, and its place is only rough.", "r²SCAN puts the filled d bands of Au too high, so any transitions from them begin too low, in a true metal by some tenths of an eV.", "The lowest plasmon is taken as the first energy at which ε₁ rises through zero with an ε₂ under 2, or under 5 if that zero is sharp. The strongest peak of energy loss can lie far higher. Over 8 eV ε₁ often grazes zero, so the plasmon can be many eV wide, and another zero could have counted. Its energy hasn't been tested against measurement."], "values": {"unscreened_plasma_energy_of_free_electrons_eV": 3.9, "least_unscreened_plasma_energy_over_polarisations_eV": 3.72, "polarisation_of_plasmon_and_onset": "none, as they are those of the mean ε", "lowest_plasmon_eV": 12.93, "interband_onset_eV": null, "reflectance_percent": {"450 nm": 46, "550 nm": 43, "633 nm": 46, "650 nm": 46}, "permittivity_at_633_nm": {"ε1": 1.2, "ε2": 13}, "dip_in_reflectance": {"wavelength_nm": 550, "reflectance_percent": 42}, "interband_ε2": {"0.5 eV": 60, "0.75 eV": 29, "1 eV": 22, "1.25 eV": 19, "1.5 eV": 16, "2 eV": 13, "3 eV": 12, "5 eV": 9.8}, "colour_CIELAB": {"L*": 72, "a*": 2, "b*": -2, "C*": 3}, "sunlight_absorbed_by_an_opaque_piece_percent": 47, "daylight_through_a_10_nm_film_percent": 33, "width_of_hyperbolic_range_eV": 0.0, "absorption_of_a_small_sphere_in_water_um2_per_um3": {"400 to 700 nm": 17, "700 to 1350 nm": 7.8}, "mean_interband_ε2_from_800_to_2500_nm": 26}, "structure": {"cell": {"a": 4.889, "b": 14.639, "c": 3.427}, "sites": [["Sc", "2a", 0, 0, 0], ["Sc", "4i", 0, 0.3249, 0], ["Au", "4j", 0, 0.1637, 0.5], ["Sn", "2c", 0.5, 0, 0.5]], "relaxed_in": "r²SCAN", "starting_structure": "a calculated one from the Alexandria database"}, "ground_state": {"method": "r²SCAN", "program": "dft", "energy_above_hull_meV_per_atom": 80, "magnetic_order": "none"}, "notes_on_the_results": {"notes": ["The free electrons' plasma energy is 3.90 eV (3.9 along a, 3.7 along b and 4.1 along c). The mean ε₁ first rises through zero at 1.68 eV, but with an ε₂ of 15 that is too damped to count as a plasmon. The lowest zero that is sharp, or has little loss, is the plasmon at 12.93 eV.", "Up to 8 eV, the mean ε₂ of the transitions between bands has a local peak of 11 at 5.4 eV. It is already over 1 at 0.3 eV, the lowest energy that is looked at, so no onset is given. A clear window, in which it stays under 1 just above the plasmon, is looked for only where the plasmon lies under 5 eV.", "At 633 nm, depending on the polarisation, it reflects 45% along a, 44% along b and 48% along c, a contrast of 3 points by the unrounded values.", "The absorption of a small sphere of it in water has no strong, clear peak between 0.5 and 5 eV, but rises to 41 μm² per μm³ by 5 eV. The sphere's plasmon needs ε₁ near −3.5 and a small ε₂.", "From 2.55 eV to 3.29 eV, ε₁ is negative for one polarisation and positive for another, and that is the widest of several such stretches. But to count as hyperbolic it has to be larger in size than ε₂ in both, and no such range is 0.05 eV wide. Within that stretch it comes nearest at 2.90 eV, where ε is 2.4 + 13i along a, 0.70 + 15i along b and −2.3 + 12i along c."]}, "run_times": {"this_property": ["r²SCAN single point with independent-particle optics (6 atoms, 486 k-points, 95 bands, k·p interpolation between the k-points): 75 s on 4 vCPUs (AMD EPYC)."]}}